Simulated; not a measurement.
{"material": "amorphous Nb₀.₆Si₀.₄O₂.₃ on Ge", "family": "amorphous insulators on silicon, germanium and other cubic channels", "design": {"channel": "Ge", "host": "Nb", "guest": "Si", "share": 0.4, "nitrogen": 0}, "what": "one periodic stack of amorphous Nb₀.₆Si₀.₄O₂.₃ and Ge(001), with two interfaces", "formula": "Nb24Ge88O108Si16", "method": "A stack is periodic, with two abrupt interfaces on Ge(001), and has no native oxide, interlayer, hydrogen or fixed charge. The insulator has just enough extra anions to take the electrons of the faces' cut bonds. The insulator was melted and quenched between the faces by the learned potential PET-MAD, with every mass set to 25 u, under restraints that keep the channel whole, its back bonds free of anions, the anions apart and the film unpolarised. Then r²SCAN relaxed it for up to about eight steps at one k-point, with the channel's inner planes held, and lined up the two sides by the potentials at their atoms. The insulator's edges are medians over 6 cells of the glass alone, which PET-MAD quenched and r²SCAN relaxed. They are from PBE0 with 1/ε∞ of exact exchange, in one snapshot of PET-MAD's zero-point and 300 K vibrations. The channel's edges are HSE06's at r²SCAN's lattice, with the valence edge raised as spin–orbit coupling raises r²SCAN's. The code is our DFT code, but for the channel's lattice and spin–orbit shift and the glass's ε∞, which are VASP's.", "check_against_measurements": {"summary": "This method failed its check, against internal photoemission from one group on 12 channels and photoemission from seven groups on silicon. Between channels, a change in the insulator's conduction edge over the channel's valence edge was 0.68 eV off (root mean square), where 0.5 was allowed and predicting no change gives 0.70. A change of insulator was 0.69 eV off for electrons, against 0.64, and 0.87 for holes, against 0.92. Without silica, both were about twice as far off as predicting no change. Against internal photoemission, the conduction edges of insulators other than silica lay 0.5 eV too low on silicon, on average, and 0.5 eV too high on germanium. Barriers for holes were 0.7 eV too high on average, and Al₂O₃'s and HfO₂'s on silicon 0.9 to 2.3 eV too high. Nine of the alloy channels weren't compared, SiGe among them. The channel's gap, which the barrier for electrons subtracts, is unchecked, as are the density, the permittivity and the bonds.", "properties": {}}, "caveats": ["The potential feels no long-range field, and it sets where the ions near the interface end up, and so the interface's dipole. Melting eight pairs again in r²SCAN moved their mean barriers by up to 0.7 eV, and the standard errors leave that out.", "A stack has a gap if r²SCAN gives it over 0.3 eV at its one k-point. The others are averaged in, and the mean is unsound if they are the majority.", "By our own rule, a cell is partly crystallised if its cations' strongest Bragg peak is over half a perfect crystal's. Glassy ones have 0.15 to 0.4 of it, and some lie between.", "The hybrid's gaps of these glasses can miss those of real films by about 2 eV either way. Silica's is 9.9 eV against a measured 8.9 (Afanas'ev and Stesmans, 2000)."], "this_stack": {"electron_barrier_ev": 1.772, "hole_barrier_ev": 3.749, "r2scan_gap_at_one_k_point_ev": 0.889}, "mean_of_all_stacks": {"electron_barrier_ev": 1.628, "hole_barrier_ev": 3.892, "percent_with_a_gap": 80.0}, "partly_crystallised": false, "strongest_bragg_peak_of_the_cations": 0.185, "mean_atom_of_the_channel_faces": {"bonds_to_insulator_anions": 2.062, "bonds_to_insulator_cations": 0.0, "bonds_along_the_face": 0.0, "share_with_under_four_bonds": 0.0}, "largest_force_left_ev_angstrom": 0.056, "quench_ps": 13.8, "structure_from_learned_potential": {"lattice_angstrom": [[11.361, 0.0, 0.0], [0.0, 11.361, 0.0], [0.0, 0.0, 36.703]], "sites_fractional": [["Ge", 0.9826, 0.981, 0.3798], ["Ge", 0.2777, 0.2876, 0.3895], ["Ge", 0.0242, 0.5004, 0.3986], ["Ge", 0.2176, 0.7254, 0.3896], ["Ge", 0.5082, 0.0204, 0.3903], ["Ge", 0.71, 0.2339, 0.3833], ["Ge", 0.4985, 0.4851, 0.3814], ["Ge", 0.7848, 0.7759, 0.3821], ["Ge", 0.1256, 0.3812, 0.3503], ["Ge", 0.3693, 0.1285, 0.3513], ["Ge", 0.1235, 0.8652, 0.346], ["Ge", 0.372, 0.6306, 0.3509], ["Ge", 0.6228, 0.3737, 0.3412], ["Ge", 0.8679, 0.1309, 0.3486], ["Ge", 0.6233, 0.8804, 0.351], ["Ge", 0.894, 0.6188, 0.3484], ["Ge", 0.0008, 0.253, 0.3114], ["Ge", 0.2502, 0.9998, 0.3114], ["Ge", 0.999, 0.7473, 0.3073], ["Ge", 0.2511, 0.5033, 0.3106], ["Ge", 0.4928, 0.244, 0.3084], ["Ge", 0.7475, 0.0013, 0.31], ["Ge", 0.4999, 0.7528, 0.3118], ["Ge", 0.7566, 0.5052, 0.3094], ["Ge", 0.125, 0.125, 0.2708], ["Ge", 0.375, 0.375, 0.2708], ["Ge", 0.125, 0.625, 0.2708], ["Ge", 0.375, 0.875, 0.2708], ["Ge", 0.625, 0.125, 0.2708], ["Ge", 0.875, 0.375, 0.2708], ["Ge", 0.625, 0.625, 0.2708], ["Ge", 0.875, 0.875, 0.2708], ["Ge", 0.0, 0.0, 0.2321], ["Ge", 0.25, 0.25, 0.2321], ["Ge", 0.0, 0.5, 0.2321], ["Ge", 0.25, 0.75, 0.2321], ["Ge", 0.5, 0.0, 0.2321], ["Ge", 0.75, 0.25, 0.2321], ["Ge", 0.5, 0.5, 0.2321], ["Ge", 0.75, 0.75, 0.2321], ["Ge", 0.125, 0.375, 0.1935], ["Ge", 0.375, 0.125, 0.1935], ["Ge", 0.125, 0.875, 0.1935], ["Ge", 0.375, 0.625, 0.1935], ["Ge", 0.625, 0.375, 0.1935], ["Ge", 0.875, 0.125, 0.1935], ["Ge", 0.625, 0.875, 0.1935], ["Ge", 0.875, 0.625, 0.1935], ["Ge", 0.0, 0.25, 0.1548], ["Ge", 0.25, 0.0, 0.1548], ["Ge", 0.0, 0.75, 0.1548], ["Ge", 0.25, 0.5, 0.1548], ["Ge", 0.5, 0.25, 0.1548], ["Ge", 0.75, 0.0, 0.1548], ["Ge", 0.5, 0.75, 0.1548], ["Ge", 0.75, 0.5, 0.1548], ["Ge", 0.125, 0.125, 0.1161], ["Ge", 0.375, 0.375, 0.1161], ["Ge", 0.125, 0.625, 0.1161], ["Ge", 0.375, 0.875, 0.1161], ["Ge", 0.625, 0.125, 0.1161], ["Ge", 0.875, 0.375, 0.1161], ["Ge", 0.625, 0.625, 0.1161], ["Ge", 0.875, 0.875, 0.1161], ["Ge", 0.001, 0.996, 0.0764], ["Ge", 0.2515, 0.2492, 0.0754], ["Ge", 0.9985, 0.5011, 0.0765], ["Ge", 0.2521, 0.7456, 0.0762], ["Ge", 0.4989, 0.0022, 0.0777], ["Ge", 0.7418, 0.2573, 0.0774], ["Ge", 0.494, 0.4998, 0.0753], ["Ge", 0.7553, 0.7506, 0.0768], ["Ge", 0.1247, 0.3769, 0.0379], ["Ge", 0.3818, 0.1253, 0.0365], ["Ge", 0.1246, 0.8635, 0.0373], ["Ge", 0.3676, 0.6192, 0.0343], ["Ge", 0.6162, 0.3779, 0.0349], ["Ge", 0.8668, 0.1252, 0.043], ["Ge", 0.6292, 0.8808, 0.0416], ["Ge", 0.8709, 0.6211, 0.0361], ["Ge", 0.9624, 0.2745, 0.0075], ["Ge", 0.2412, 0.0048, 0.0012], ["Ge", 0.0283, 0.7105, 0.9976], ["Ge", 0.2324, 0.4975, 0.9925], ["Ge", 0.5214, 0.2254, 0.993], ["Ge", 0.7337, 0.0219, 0.0021], ["Ge", 0.5124, 0.7511, 0.0047], ["Ge", 0.7115, 0.5347, 0.9981], ["O", 0.8321, 0.0599, 0.644], ["O", 0.6326, 0.1207, 0.9812], ["O", 0.1321, 0.8383, 0.5871], ["O", 0.0324, 0.0274, 0.7669], ["O", 0.0012, 0.8612, 0.8835], ["O", 0.9617, 0.5732, 0.5221], ["O", 0.2435, 0.2721, 0.4363], ["Si", 0.662, 0.7388, 0.5736], ["O", 0.8593, 0.7611, 0.4951], ["O", 0.8468, 0.8377, 0.8326], ["Si", 0.2325, 0.7471, 0.5723], ["O", 0.4744, 0.8504, 0.9691], ["O", 0.8916, 0.4812, 0.8441], ["O", 0.4222, 0.6839, 0.7089], ["Nb", 0.4207, 0.7087, 0.8804], ["Nb", 0.7347, 0.5591, 0.4397], ["Nb", 0.1406, 0.7853, 0.6393], ["O", 0.514, 0.4659, 0.8019], ["O", 0.6349, 0.8472, 0.8293], ["O", 0.9709, 0.2317, 0.9596], ["O", 0.2979, 0.3704, 0.8785], ["O", 0.5965, 0.1047, 0.8729], ["O", 0.1753, 0.2073, 0.9256], ["O", 0.7463, 0.3182, 0.4232], ["Si", 0.3367, 0.8986, 0.4533], ["Nb", 0.0866, 0.351, 0.688], ["O", 0.1702, 0.4295, 0.4932], ["O", 0.5872, 0.5134, 0.4212], ["Si", 0.451, 0.8509, 0.5284], ["Nb", 0.7196, 0.7759, 0.8701], ["O", 0.0822, 0.9498, 0.6508], ["O", 0.7767, 0.5661, 0.6355], ["O", 0.6888, 0.0948, 0.5717], ["O", 0.9439, 0.2289, 0.7887], ["O", 0.3752, 0.1517, 0.8892], ["O", 0.4433, 0.0029, 0.8312], ["O", 0.8172, 0.6529, 0.8894], ["O", 0.1751, 0.366, 0.7291], ["Nb", 0.4754, 0.8686, 0.7991], ["Si", 0.849, 0.9002, 0.4995], ["O", 0.9793, 0.9519, 0.4905], ["O", 0.3574, 0.8527, 0.7626], ["Nb", 0.8817, 0.3809, 0.8035], ["O", 0.9695, 0.0392, 0.8358], ["O", 0.4001, 0.3797, 0.3983], ["O", 0.5997, 0.9152, 0.7663], ["O", 0.5467, 0.5276, 0.6624], ["O", 0.7659, 0.2765, 0.8322], ["O", 0.278, 0.4147, 0.955], ["O", 0.577, 0.7384, 0.8941], ["Nb", 0.7535, 0.8734, 0.7847], ["O", 0.3272, 0.7591, 0.9214], ["O", 0.7587, 0.2317, 0.9144], ["O", 0.4236, 0.5545, 0.8699], ["O", 0.7753, 0.8901, 0.9019], ["O", 0.6371, 0.7098, 0.6757], ["Si", 0.3802, 0.8828, 0.9378], ["O", 0.2103, 0.4283, 0.573], ["O", 0.9501, 0.3635, 0.6324], ["O", 0.1794, 0.3755, 0.6487], ["O", 0.4052, 0.8323, 0.4869], ["O", 0.6904, 0.6029, 0.8379], ["O", 0.0964, 0.1811, 0.6077], ["Si", 0.7806, 0.5361, 0.8661], ["O", 0.5714, 0.7824, 0.5414], ["O", 0.258, 0.6922, 0.613], ["O", 0.5953, 0.6555, 0.6022], ["O", 0.7306, 0.4981, 0.9527], ["O", 0.8833, 0.8817, 0.4018], ["O", 0.0134, 0.3603, 0.5534], ["O", 0.6697, 0.1829, 0.4994], ["Si", 0.5435, 0.6205, 0.698], ["Nb", 0.3948, 0.4221, 0.8332], ["Nb", 0.0052, 0.0854, 0.6399], ["O", 0.9095, 0.131, 0.4533], ["O", 0.7181, 0.8457, 0.5984], ["Nb", 0.3206, 0.2845, 0.9189], ["O", 0.5123, 0.6986, 0.7895], ["O", 0.7447, 0.569, 0.4903], ["O", 0.4616, 0.2614, 0.9503], ["Nb", 0.8306, 0.3699, 0.9371], ["O", 0.8245, 0.9622, 0.968], ["O", 0.1196, 0.6209, 0.4099], ["Si", 0.4625, 0.0521, 0.8732], ["O", 0.3811, 0.7854, 0.8394], ["O", 0.9519, 0.4287, 0.9162], ["O", 0.1005, 0.2108, 0.4834], ["O", 0.2307, 0.5981, 0.747], ["O", 0.0623, 0.8442, 0.8102], ["O", 0.7359, 0.7089, 0.7739], ["O", 0.7228, 0.4289, 0.8887], ["O", 0.8994, 0.8472, 0.7574], ["O", 0.2799, 0.9665, 0.9555], ["O", 0.1304, 0.1111, 0.9902], ["O", 0.9498, 0.0159, 0.5889], ["Nb", 0.9387, 0.5362, 0.6401], ["Nb", 0.7954, 0.9952, 0.5977], ["O", 0.8775, 0.5254, 0.4191], ["O", 0.2279, 0.9814, 0.4685], ["Si", 0.0785, 0.1426, 0.9498], ["Nb", 0.1984, 0.4605, 0.7787], ["Nb", 0.9209, 0.9001, 0.9293], ["O", 0.048, 0.3909, 0.4337], ["O", 0.8514, 0.3733, 0.9935], ["Nb", 0.6276, 0.5863, 0.7831], ["O", 0.7694, 0.6678, 0.5546], ["O", 0.2689, 0.5399, 0.8173], ["Nb", 0.11, 0.4981, 0.5371], ["Nb", 0.7986, 0.2398, 0.467], ["O", 0.1311, 0.8234, 0.7422], ["O", 0.0307, 0.1892, 0.6803], ["O", 0.0262, 0.5356, 0.5976], ["O", 0.3456, 0.8194, 0.5556], ["Si", 0.6418, 0.6137, 0.642], ["Si", 0.9376, 0.0894, 0.7946], ["O", 0.5018, 0.9884, 0.5274], ["O", 0.5971, 0.5547, 0.733], ["O", 0.9771, 0.7751, 0.9564], ["O", 0.01, 0.6953, 0.6496], ["O", 0.7254, 0.7127, 0.4238], ["Si", 0.9777, 0.8963, 0.8419], ["O", 0.04, 0.4453, 0.7887], ["O", 0.7707, 0.4521, 0.7772], ["O", 0.0784, 0.0403, 0.4142], ["O", 0.2365, 0.7882, 0.6806], ["O", 0.3009, 0.3382, 0.7968], ["O", 0.6152, 0.6539, 0.9861], ["O", 0.4441, 0.9407, 0.902], ["O", 0.1886, 0.6497, 0.5428], ["Nb", 0.0748, 0.0592, 0.4647], ["O", 0.8025, 0.9432, 0.5398], ["Nb", 0.0849, 0.3472, 0.5991], ["Si", 0.839, 0.6388, 0.5175], ["Nb", 0.6664, 0.2597, 0.8712], ["O", 0.5203, 0.3281, 0.8593], ["O", 0.1302, 0.609, 0.9788], ["Si", 0.0339, 0.8831, 0.7677], ["O", 0.2823, 0.797, 0.4273], ["Nb", 0.6589, 0.04, 0.5225], ["O", 0.8664, 0.3509, 0.4902], ["O", 0.7327, 0.9602, 0.4802], ["O", 0.9884, 0.4878, 0.6885], ["O", 0.4347, 0.976, 0.431], ["O", 0.024, 0.0301, 0.9299], ["O", 0.8059, 0.036, 0.7874], ["Nb", 0.2778, 0.7455, 0.7302], ["O", 0.6161, 0.1265, 0.4047], ["Si", 0.1408, 0.3325, 0.4617]]}, "structure_after_r2scan": {"lattice_angstrom": [[11.361, 0.0, 0.0], [0.0, 11.361, 0.0], [0.0, 0.0, 36.703]], "sites_fractional": [["Ge", 0.9829, 0.9781, 0.3796], ["Ge", 0.2841, 0.2818, 0.3886], ["Ge", 0.0341, 0.4982, 0.3972], ["Ge", 0.2227, 0.7241, 0.3891], ["Ge", 0.5162, 0.0174, 0.3904], ["Ge", 0.7112, 0.235, 0.3843], ["Ge", 0.496, 0.4827, 0.3812], ["Ge", 0.7923, 0.7709, 0.3821], ["Ge", 0.1308, 0.3757, 0.3505], ["Ge", 0.3764, 0.1244, 0.3516], ["Ge", 0.1255, 0.8646, 0.3461], ["Ge", 0.3745, 0.6296, 0.3505], ["Ge", 0.624, 0.374, 0.3418], ["Ge", 0.8695, 0.1314, 0.3498], ["Ge", 0.6285, 0.8756, 0.3519], ["Ge", 0.9012, 0.6168, 0.3484], ["Ge", 0.0013, 0.2524, 0.311], ["Ge", 0.2518, 0.0002, 0.3108], ["Ge", 0.9997, 0.7482, 0.3068], ["Ge", 0.2515, 0.5021, 0.3104], ["Ge", 0.4945, 0.2443, 0.3082], ["Ge", 0.7483, 0.0014, 0.3104], ["Ge", 0.5015, 0.7535, 0.3112], ["Ge", 0.7585, 0.5068, 0.3094], ["Ge", 0.125, 0.125, 0.2708], ["Ge", 0.375, 0.375, 0.2708], ["Ge", 0.125, 0.625, 0.2708], ["Ge", 0.375, 0.875, 0.2708], ["Ge", 0.625, 0.125, 0.2708], ["Ge", 0.875, 0.375, 0.2708], ["Ge", 0.625, 0.625, 0.2708], ["Ge", 0.875, 0.875, 0.2708], ["Ge", 0.0, 0.0, 0.2321], ["Ge", 0.25, 0.25, 0.2321], ["Ge", 0.0, 0.5, 0.2321], ["Ge", 0.25, 0.75, 0.2321], ["Ge", 0.5, 0.0, 0.2321], ["Ge", 0.75, 0.25, 0.2321], ["Ge", 0.5, 0.5, 0.2321], ["Ge", 0.75, 0.75, 0.2321], ["Ge", 0.125, 0.375, 0.1935], ["Ge", 0.375, 0.125, 0.1935], ["Ge", 0.125, 0.875, 0.1935], ["Ge", 0.375, 0.625, 0.1935], ["Ge", 0.625, 0.375, 0.1935], ["Ge", 0.875, 0.125, 0.1935], ["Ge", 0.625, 0.875, 0.1935], ["Ge", 0.875, 0.625, 0.1935], ["Ge", 0.0, 0.25, 0.1548], ["Ge", 0.25, 0.0, 0.1548], ["Ge", 0.0, 0.75, 0.1548], ["Ge", 0.25, 0.5, 0.1548], ["Ge", 0.5, 0.25, 0.1548], ["Ge", 0.75, 0.0, 0.1548], ["Ge", 0.5, 0.75, 0.1548], ["Ge", 0.75, 0.5, 0.1548], ["Ge", 0.125, 0.125, 0.1161], ["Ge", 0.375, 0.375, 0.1161], ["Ge", 0.125, 0.625, 0.1161], ["Ge", 0.375, 0.875, 0.1161], ["Ge", 0.625, 0.125, 0.1161], ["Ge", 0.875, 0.375, 0.1161], ["Ge", 0.625, 0.625, 0.1161], ["Ge", 0.875, 0.875, 0.1161], ["Ge", 0.0032, 0.9937, 0.077], ["Ge", 0.2528, 0.2476, 0.0763], ["Ge", 0.0003, 0.4992, 0.0768], ["Ge", 0.2526, 0.7442, 0.0766], ["Ge", 0.501, 0.0008, 0.0785], ["Ge", 0.7438, 0.2554, 0.0775], ["Ge", 0.4956, 0.4977, 0.0756], ["Ge", 0.7576, 0.7489, 0.0778], ["Ge", 0.1269, 0.3735, 0.0382], ["Ge", 0.3837, 0.1238, 0.0375], ["Ge", 0.1262, 0.862, 0.0372], ["Ge", 0.3681, 0.6168, 0.0348], ["Ge", 0.6192, 0.3762, 0.035], ["Ge", 0.8694, 0.1214, 0.0433], ["Ge", 0.6322, 0.8789, 0.0427], ["Ge", 0.8733, 0.6206, 0.0368], ["Ge", 0.9644, 0.2719, 0.009], ["Ge", 0.2457, 0.0029, 0.0029], ["Ge", 0.0306, 0.7082, 0.9988], ["Ge", 0.2343, 0.4938, 0.9932], ["Ge", 0.523, 0.2224, 0.9949], ["Ge", 0.7354, 0.0186, 0.003], ["Ge", 0.5153, 0.7477, 0.007], ["Ge", 0.7158, 0.5331, 0.9997], ["O", 0.8459, 0.0415, 0.6438], ["O", 0.6322, 0.1162, 0.9832], ["O", 0.1438, 0.8272, 0.5864], ["O", 0.0355, 0.0159, 0.7661], ["O", 0.0051, 0.8636, 0.8841], ["O", 0.9724, 0.5597, 0.5218], ["O", 0.2474, 0.2564, 0.4351], ["Si", 0.6728, 0.7216, 0.5729], ["O", 0.8698, 0.7499, 0.497], ["O", 0.8519, 0.8305, 0.8327], ["Si", 0.2434, 0.735, 0.5718], ["O", 0.4811, 0.8514, 0.972], ["O", 0.9021, 0.4728, 0.8446], ["O", 0.4289, 0.6725, 0.7102], ["Nb", 0.4241, 0.7024, 0.8836], ["Nb", 0.741, 0.545, 0.4371], ["Nb", 0.1514, 0.7749, 0.6388], ["O", 0.5257, 0.4534, 0.8063], ["O", 0.6394, 0.8363, 0.83], ["O", 0.9753, 0.2286, 0.9611], ["O", 0.297, 0.3613, 0.8784], ["O", 0.6008, 0.1018, 0.8745], ["O", 0.1816, 0.2024, 0.9279], ["O", 0.7463, 0.319, 0.4253], ["Si", 0.346, 0.893, 0.453], ["Nb", 0.0969, 0.3391, 0.6871], ["O", 0.1846, 0.4158, 0.4933], ["O", 0.5879, 0.513, 0.4201], ["Si", 0.4624, 0.8384, 0.5281], ["Nb", 0.7256, 0.767, 0.8708], ["O", 0.0995, 0.9403, 0.65], ["O", 0.7837, 0.5508, 0.6384], ["O", 0.701, 0.0804, 0.5727], ["O", 0.9408, 0.2182, 0.7863], ["O", 0.3778, 0.1443, 0.8898], ["O", 0.4498, 0.9934, 0.8329], ["O", 0.8286, 0.6478, 0.8897], ["O", 0.1822, 0.3545, 0.7294], ["Nb", 0.4793, 0.8578, 0.8007], ["Si", 0.8601, 0.8894, 0.499], ["O", 0.9891, 0.941, 0.4888], ["O", 0.3604, 0.8376, 0.7646], ["Nb", 0.8851, 0.3685, 0.8049], ["O", 0.9684, 0.0344, 0.8344], ["O", 0.3954, 0.3838, 0.4005], ["O", 0.6012, 0.9024, 0.7676], ["O", 0.5514, 0.5155, 0.6632], ["O", 0.7716, 0.2733, 0.8345], ["O", 0.2817, 0.4113, 0.9557], ["O", 0.5833, 0.7276, 0.8948], ["Nb", 0.758, 0.8593, 0.7852], ["O", 0.3344, 0.7567, 0.9249], ["O", 0.7573, 0.2317, 0.9178], ["O", 0.4185, 0.5481, 0.8734], ["O", 0.7797, 0.8827, 0.9022], ["O", 0.6436, 0.6955, 0.6774], ["Si", 0.388, 0.8816, 0.9401], ["O", 0.2193, 0.4219, 0.5738], ["O", 0.9675, 0.3539, 0.6361], ["O", 0.1953, 0.3605, 0.6494], ["O", 0.4145, 0.8254, 0.4867], ["O", 0.7027, 0.5976, 0.8382], ["O", 0.1046, 0.175, 0.6076], ["Si", 0.7929, 0.5304, 0.8665], ["O", 0.5811, 0.7656, 0.5411], ["O", 0.2674, 0.6799, 0.6127], ["O", 0.6062, 0.6437, 0.6033], ["O", 0.744, 0.5038, 0.954], ["O", 0.8871, 0.8787, 0.4027], ["O", 0.025, 0.3497, 0.5536], ["O", 0.6816, 0.1711, 0.5006], ["Si", 0.5485, 0.6069, 0.6991], ["Nb", 0.3959, 0.4173, 0.8357], ["Nb", 0.0171, 0.0732, 0.6394], ["O", 0.9143, 0.1219, 0.4527], ["O", 0.7334, 0.8292, 0.5963], ["Nb", 0.3257, 0.2781, 0.9195], ["O", 0.5167, 0.6864, 0.7915], ["O", 0.7593, 0.5539, 0.4879], ["O", 0.4636, 0.2555, 0.9518], ["Nb", 0.8372, 0.3702, 0.9388], ["O", 0.8246, 0.9585, 0.9683], ["O", 0.1255, 0.6206, 0.4102], ["Si", 0.4683, 0.0459, 0.8745], ["O", 0.3877, 0.7773, 0.8422], ["O", 0.9606, 0.4247, 0.9181], ["O", 0.1051, 0.2033, 0.4828], ["O", 0.2351, 0.5854, 0.7473], ["O", 0.07, 0.84, 0.8117], ["O", 0.7363, 0.6982, 0.7725], ["O", 0.7325, 0.4272, 0.8901], ["O", 0.9067, 0.8309, 0.7596], ["O", 0.2876, 0.9665, 0.9574], ["O", 0.1357, 0.1111, 0.9926], ["O", 0.9642, 0.0079, 0.5887], ["Nb", 0.9486, 0.5294, 0.642], ["Nb", 0.8089, 0.9805, 0.597], ["O", 0.8829, 0.5107, 0.4163], ["O", 0.2372, 0.9759, 0.4684], ["Si", 0.0833, 0.1395, 0.9522], ["Nb", 0.2058, 0.4427, 0.7786], ["Nb", 0.9241, 0.8968, 0.9305], ["O", 0.0603, 0.3905, 0.4338], ["O", 0.8544, 0.3712, 0.9951], ["Nb", 0.6309, 0.5732, 0.7845], ["O", 0.7755, 0.6447, 0.5537], ["O", 0.281, 0.5313, 0.8162], ["Nb", 0.1212, 0.4862, 0.5358], ["Nb", 0.8059, 0.2315, 0.467], ["O", 0.137, 0.8115, 0.7432], ["O", 0.0433, 0.1768, 0.6797], ["O", 0.0341, 0.5235, 0.5992], ["O", 0.358, 0.8056, 0.5558], ["Si", 0.6491, 0.6005, 0.6433], ["Si", 0.9375, 0.0788, 0.7925], ["O", 0.514, 0.9749, 0.5291], ["O", 0.5981, 0.5391, 0.7344], ["O", 0.978, 0.77, 0.957], ["O", 0.0167, 0.6887, 0.6487], ["O", 0.7383, 0.7014, 0.4236], ["Si", 0.9813, 0.8929, 0.8422], ["O", 0.052, 0.4266, 0.7915], ["O", 0.7784, 0.4451, 0.7786], ["O", 0.0839, 0.0352, 0.4135], ["O", 0.2414, 0.7708, 0.6811], ["O", 0.3085, 0.326, 0.7989], ["O", 0.6162, 0.6493, 0.9879], ["O", 0.4531, 0.9365, 0.9042], ["O", 0.1988, 0.6373, 0.5425], ["Nb", 0.0837, 0.0515, 0.4635], ["O", 0.8186, 0.9375, 0.5393], ["Nb", 0.0949, 0.3405, 0.5993], ["Si", 0.8479, 0.6232, 0.5163], ["Nb", 0.6697, 0.2577, 0.8741], ["O", 0.524, 0.3286, 0.8662], ["O", 0.1303, 0.6049, 0.9803], ["Si", 0.0402, 0.8717, 0.7686], ["O", 0.2909, 0.7924, 0.427], ["Nb", 0.6703, 0.0279, 0.5228], ["O", 0.8797, 0.3347, 0.4916], ["O", 0.7402, 0.9453, 0.4807], ["O", 0.0075, 0.4846, 0.689], ["O", 0.4438, 0.9716, 0.4313], ["O", 0.0309, 0.0234, 0.9337], ["O", 0.8072, 0.0234, 0.7849], ["Nb", 0.2827, 0.7317, 0.7312], ["O", 0.6203, 0.1261, 0.4059], ["Si", 0.149, 0.3228, 0.4605]]}, "definitions": "The barrier for holes is the channel's valence edge less the insulator's, and that for electrons is the insulator's conduction edge less the channel's. By our own rule, the glass's valence edge passes over one filled level for every 20 anions, which in oxides usually puts it 0.2 to 0.7 eV under the highest, and with nitrogen can put it further. Its conduction edge passes over up to as many empty levels that are spread over fewer than ten atoms.", "run_times": ["r²SCAN and HSE06 on the channel's crystal in our DFT code (8 atoms): 44 s on 16 vCPUs (Intel Xeon).", "melt, quench and vibrations of the glass with PET-MAD, 6 runs (99 atoms): 994 to 1,351 s each on 4 vCPUs (Intel Xeon).", "r²SCAN relaxation of the glass in our DFT code, 6 runs (99 atoms): 236 to 1,451 s each on 16 vCPUs (AMD EPYC, Intel Xeon).", "levels of the glass in our DFT code, once with HSE06 and twice with dielectric-dependent PBE0, 6 runs (99 atoms): 234 to 504 s each on 16 vCPUs (AMD EPYC, Intel Xeon).", "melt and quench of the insulator on the channel with PET-MAD, 10 runs (236 atoms): 551 to 1,412 s each on 16 vCPUs (AMD EPYC, Intel Xeon).", "r²SCAN relaxation of the stack in our DFT code, 10 runs (236 atoms): 270 to 757 s each on 16 vCPUs (AMD EPYC, Intel Xeon)."]}